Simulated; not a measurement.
{"formula": "CaMgAg", "space_group": "C2/m", "property": "orbital make-up of the electronic states", "method": {"name": "r²SCAN, with Löwdin's projections of the states", "program": "our DFT code", "known_error": "In our tests on 61 crystals, our DFT code and VASP agreed within 0.05 eV on a centre and 1 point on a share nine times in ten, but another choice of orbitals often changes a share by 10 to 60% of itself, and typically moves a centre by 0.1 eV, or by 0.3 for an early metal's d and 0.7 for a metal's p."}, "notes": ["Our DFT code projects the states on free atoms' orbitals, made orthogonal by Löwdin's method, and our own script averages over energy, so counts and shares are approximate.", "A shell's centre is the mean energy of the middle 80% of its filled states, over all its element's atoms, and its marks are the means around their 10% and 90% points. Its count includes its share of the bonds, so a formally empty shell has one too.", "Energies are from the Fermi level, and states are counted down to −12 eV. A shell may have gaps between its marks, so its centre is a mean and needn't be a level. Weight in a distant band can pull a mark far out, and the centre too.", "Densities of states are of both spins, and are converged to about 5%, except beside narrow peaks and in dips. Those at the Fermi level are averaged over about 0.1 eV, so beside a steep edge they take in its tail.", "The empty d shell of Ca is projected on for the shares, and not for the counts.", "The d shell of Ca is wide enough to take in part of the neighbours' states, so its weight at the Fermi level can be too high."], "caution": "Some of these results are doubtful; see the notes after them.", "structure": {"cell": {"a": 11.003, "b": 4.306, "c": 7.712, "beta": 123.28}, "sites": [["Ca", "4i", 0.0719, 0, 0.3268], ["Mg", "4i", 0.3193, 0, 0.9211], ["Ag", "4i", 0.3575, 0, 0.32]], "relaxed_in": "r²SCAN", "starting_structure": "a guess, made by putting other elements into another crystal's structure, and relaxing or resizing it with learned potentials"}, "values": {"filled_shells": {"Ag 4d": {"electrons_per_atom": 9.9, "centre_eV": -5.25, "lower_mark_eV": -5.7, "upper_mark_eV": -4.8}}, "states_at_the_fermi_level_per_eV_per_atom": 0.52, "mean_states_per_eV_per_atom_in_ranges_from_the_fermi_level": {"−1.5 to 0 eV": 0.42, "−0.3 to 0 eV": 0.52, "0 to 0.3 eV": 0.55, "0 to 1.5 eV": 0.6}, "shares_at_the_fermi_level_percent": {"Ca 3d": 37, "Ag 4d": 2, "the rest": 61}, "states_at_the_fermi_level_per_eV_per_atom_of_its_element": {"Ca 3d": 0.57, "Ag 4d": 0.028}}, "ground_state": {"method": "r²SCAN", "program": "our DFT code", "energy_above_hull_meV_per_atom": 29, "magnetic_order": "none"}, "notes_on_the_results": {"notes": ["Within 1.5 eV of the Fermi level the density of states, per eV and atom and averaged over about 0.1 eV, is highest (0.72) at +1.10 eV. Within 1.5 eV of the Fermi level it is lowest (0.35) at the lower end of that range.", "The rest of the states lies in shells that aren't named, such as most elements' outer s, or in no orbital, as between the atoms. At the Fermi level it is so large that the named shells are a poor description. Most metals' empty p shells aren't projected on, so their neighbours' counts and shares take in part of that weight.", "The remaining notes are on the crystal's structure and ground state.", "The crystal lies 29 meV per atom above another structure of this formula, one from OQMD in space group Pnma."]}, "run_times": {"this_property": ["Our DFT code, r²SCAN single point with density of states, 2 runs (6 atoms, 10×10×10 k-mesh, 18×18×18 k-mesh for the density of states): 57 to 58 s each on 16 vCPUs (Intel Xeon).", "Of these, the runs added for the analysis of the shells (methods run: r²SCAN) used 15 vCPU-minutes.", "Of these, the runs added for the analysis of the Fermi level (methods run: r²SCAN) used 15 vCPU-minutes.", "A calculation may also rest on runs that weren't added for it."]}}